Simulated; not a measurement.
{"formula": "Sc2(TeO3)3", "space_group": "P6_3/m", "property": "Bader charges", "method": {"name": "r²SCAN, with Bader's analysis of the density", "program": "our DFT code", "known_error": "In our tests on over 100 crystals, our DFT code's and VASP's mean charges of an element differed by 0.01 e in the median, and by about 0.3 e at most, in perchlorates, where our DFT code's match a calculation with all the electrons."}, "notes": ["A Bader charge is not an oxidation state: in a salt it's usually smaller, and in an alloy it also counts how the atoms share the space.", "Our own script averages the atoms' charges, and gives any maximum of the density on a bond between two like atoms of a non-metal or metalloid to those atoms.", "The values leave out spin–orbit coupling.", "The remaining notes are on the crystal's structure and ground state.", "The gap in r²SCAN is typically 20 to 30% too narrow, by our tests."], "caution": "The crystal's structure or ground state is in some doubt; see the notes after the results.", "values": {"mean_charges_e": {"Sc": 2.16, "Te": 2.35, "O": -1.26}, "mean_basin_volumes_Å3": {"Sc": 8.6, "Te": 22.4, "O": 16.7}}, "structure": {"cell": {"a": 8.428, "c": 7.689}, "sites": [["Sc", "4f", "1/3", "2/3", 0.0476], ["Te", "6h", 0.2913, 0.0242, 0.25], ["O", "6h", 0.1278, 0.5225, 0.25], ["O", "12i", 0.1791, 0.76, 0.5671]], "relaxed_in": "r²SCAN", "starting_structure": "a guess, made by putting other elements into another crystal's structure, and relaxing or resizing it with learned potentials"}, "ground_state": {"method": "r²SCAN", "program": "our DFT code", "energy_above_hull_meV_per_atom": 14, "magnetic_order": "none"}, "notes_on_the_results": {"notes": ["The remaining notes are on the crystal's structure and ground state.", "The crystal lies 14 meV per atom above another structure of this formula, one built by analogy with a form of In₂Te₃O₉, in space group Pnma.", "Another structure of this formula, a measured one (COD 4338818) in space group P2_1/c, lies 7 meV per atom below the crystal."]}, "run_times": {"this_property": ["Our DFT code, r²SCAN single point with Bader charges (28 atoms, 5×5×5 k-mesh): 11 s on 16 vCPUs (AMD EPYC)."]}}